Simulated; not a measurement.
{"reaction": "[Cr(C₂H₈N₂)(H₂O)₄]³⁺ + C₂H₈N₂ ⇌ [Cr(C₂H₈N₂)₂(H₂O)₂]³⁺ + 2 H₂O", "what": "Binding of C₂H₈N₂, to give Cr(III) with 2 × ethylenediamine, at a net charge of +3", "ligand": {"name": "ethylenediamine", "as_a_neutral_molecule": "C₂H₈N₂", "SMILES_without_its_movable_protons,_and_with_its_donors_numbered": "[NH2:1]CC[NH2:2]"}, "about": "An equilibrium in water at 25 °C and infinite dilution, of the sort that decides what wet etches, cleans and polishes dissolve and keep in solution. A complex here has one central atom, and is given in its lowest form found, with whatever number of bound waters that has. Ions and ligands are crossed to fill series, so many of these species would really precipitate, polymerise or react further, or form too slowly to be seen, and none of that is considered.", "series": ["Binding of C₂H₈N₂, to give M(III) with 2 × ethylenediamine, at a net charge of +3", "Binding of L, with a charge of 0, to give Cr(III) with 2 × L, at a net charge of +3", "Binding of C₂H₈N₂, to give Cr(III) with n × ethylenediamine, at a net charge of +3"], "method": {"solvent": "There are two models of the water, both inside a continuum. The fuller one gives each solute 12 explicit outer waters, beyond any that are bound to its centre. The other has no outer waters. The continuum has no hydrogen bonds, and hydrates small or highly charged ions too weakly, so without outer waters a reaction that neutralises charge is often too favourable by many powers of ten.", "structures": "The learned potential OrbMol-v2, with a cheap continuum and corrections from DFT, searched the number of bound waters, the donors, the protons' places, the shape and the conformation. The lowest forms were then relaxed in B3LYP-D4 by PySCF, in C-PCM water with SMD's radii, with def2-SVP on H to F, def2-TZVP on heavier atoms (less the main groups' f functions), and diffuse functions on N, chalcogens and halogens. They were ranked by their free energy in ωB97M-V, the main method, less 8 kJ/mol for each bound water, which is our estimate of its gain from outer waters. The lowest was given outer waters, as were any close second and any likely form with one or two more bound waters, which may last only among outer ones. The lowest of those was then taken, by that method and the potential's vibrations, or by DFT's own where those were in doubt. It's used in every method. The model with no outer waters uses the form from which that cluster was begun, which needn't be its own lowest. Except under its clusters, a species is described below as it is with no outer waters.", "outer_waters": "The learned potential searched about 250 arrangements of the outer waters on that form, and B3LYP-D4 relaxed the whole of the likeliest cluster in which the solute keeps its protons and ligands. Its vibrations are from one-sided differences of DFT's forces, less the potential's estimate of their anharmonic error. A solute X has the chemical potential of X(H₂O)₁₂, less that of (H₂O)₁₂ at a twelfth of the liquid's concentration. One minimum so stands for the liquid's many arrangements. Bound waters may come off as it relaxes, which leaves more than 12 outer ones, and those further ones are subtracted at water's own chemical potential. The solute's conformation isn't searched again among the waters, so it may keep an inner hydrogen bond that they would really open. A free ligand, or an ion with only water's ligands, usually has the mean of two or three independent searches. Any CCSD(T) value with outer waters is ωB97M-V's, plus what CCSD(T) changes in the reaction without them, in which each proton is for this counted as H₃O⁺ less H₂O. There is none if a species has another form among the waters.", "free_energies": "All methods share the terms for nuclear motion: a rigid rotor with B3LYP-D4's unscaled harmonic vibrations, from differences of its forces, with Grimme's free-rotor entropy for modes under about 100 cm⁻¹. Small imaginary wavenumbers, which waters' nearly free turns often give, count as real. The terms include the spin's multiplicity and the symmetry number, which for a complex and its clusters is that of its donors on the nearest ideal polyhedron, halved if it's chiral and its ligand isn't. A linear complex has the whole molecule's, if that is larger. Other forms, conformers and orbital degeneracy aren't counted. Solutes are at 1 mol/L, and water is the pure liquid.", "energies": "Final energies are single points by PySCF, in the def2-TZVPD basis with density fitting, in SMD's continuum of water at 25 °C, with SMD18's radii for Br and I and at least 2 Å for each metal. Elements past Kr have def2's scalar-relativistic core potentials, and there is no other relativity, no spin–orbit coupling and no counterpoise correction. The second continuum is C-PCM, with 1.2 times the van der Waals radii (1.32 Å for H, and at least 2.4 Å for metals) and no surface tensions. The values in a vacuum are on the same structures. There most ions with two or more negative charges don't bind their last electrons, which only the basis holds in. ωB97M-V was repeated in def2-QZVPPD, as a check of the basis. Psi4 repeated ωB97M-V as a second code, with PCMSolver's IEF-PCM on the same spheres, in the median of five tilings. It began from PySCF's orbitals in a small basis, and took from PySCF SMD's surface tensions and any core potentials' integrals. Open shells are unrestricted. Several fillings of the centre's open shell were tried where its levels lie close.", "water": "With outer waters, a water molecule's chemical potential is the step from (H₂O)₁₂ to (H₂O)₁₃, by the means of about 16 searches of each. Without them, it's that of one molecule in the continuum, at 55.34 mol/L.", "properties": "Charges, spins and Wiberg's bond orders are of ωB97M-V's orbitals in SMD, in intrinsic atomic orbitals that are built on the free atoms' Hartree–Fock orbitals. The frontier levels are that calculation's too, where the lowest empty one is often a diffuse state, and the dipole is about the centre of mass.", "tests": "Of 464 species that were searched again with twice the starts, 13 came out over 14 kJ/mol lower with outer waters, which is 2.5 powers of ten in a constant, and 13 as much higher. The largest fall was 25 kJ/mol. Of 925 searches of outer waters on ions that had several, 1 ended over 25 kJ/mol above their middle one, or the lower of two. Such a stray is left out, but wouldn't be noticed in a complex with a ligand, which nearly always has only one. In 189 reactions with no outer waters, ωB97M-V/def2-QZVPPD was 2.9 kJ/mol from the main method on average (4.2% of their free energies' mean size). In 189 reactions with no outer waters, ωB97M-V by Psi4 was 0.9 kJ/mol from the main method on average (1.3% of their free energies' mean size).", "runs": "The runs below include those on rival forms, whose warnings needn't apply to the forms that are used."}, "doubts": ["Some of these results are doubtful; see the notes after them."], "results": [{"model": "with 12 outer waters", "equation": "[Cr(C₂H₈N₂)(H₂O)₄]³⁺ + C₂H₈N₂ ⇌ [Cr(C₂H₈N₂)₂(H₂O)₂]³⁺ + 2 H₂O", "known_error": "Against 553 binding constants that were measured, or follow from measured constants, ωB97M-V's values with 12 outer waters were 2.5 powers of ten off on average (50% of their mean size), with a mean error of +1.8. The other methods' average misses were: PBE0-D3(BJ) 3.3, r²SCAN-D4 2.9, CCSD(T) 2.5 (on 131). Between like-charged cases that differ only in the ion or the ligand, the 2741 changes were off by 67% of their measured mean size, and 92% of the 1754 of a power of ten or more had the right sign. Within one oxidation state, the 2708 changes were off by 67% of their measured mean size, and 92% of the 1736 of a power of ten or more had the right sign. The check of ωB97M-V, whose marks were 2 powers of ten, 50% and 85%, was missed. For the 172 with a ligand that we class, like this one, as binding by two donors, the mean error was +2.3, with a standard deviation of 1.8. For the 16 with this ion, the mean error was +0.8, with a standard deviation of 3.0. For the 21 with this ligand, the mean error was +2.8, with a standard deviation of 1.6. Too few have this case's charges to give an error for those.", "scatter": "Independent searches of one solute's outer waters scatter by about 6 kJ/mol, which here is a standard deviation of about 1.5 in the value.", "log₁₀ K of binding": {"ωB97M-V": 10.9, "PBE0-D3(BJ)": 11.0, "r²SCAN-D4": 9.3}, "agreement": "The 3 methods agree in sign, and span 1.7, or 16% of ωB97M-V's value. They share the structures and the model of the water, whose errors aren't in that spread."}, {"model": "with no outer waters", "equation": "[Cr(C₂H₈N₂)(H₂O)₄]³⁺ + C₂H₈N₂ ⇌ [Cr(C₂H₈N₂)₂(H₂O)₂]³⁺ + 2 H₂O", "known_error": "Against 553 binding constants that were measured, or follow from measured constants, ωB97M-V's values with no outer waters were 9.3 powers of ten off on average (185% of their mean size), with a mean error of +9.3. The other methods' average misses were: PBE0-D3(BJ) 10.0, r²SCAN-D4 10.1, LC-ωPBE-D3(BJ) 10.4, CCSD(T) 9.1 (on 188). Between like-charged cases that differ only in the ion or the ligand, the 2741 changes were off by 121% of their measured mean size, and 93% of the 1754 of a power of ten or more had the right sign. Within one oxidation state, the 2708 changes were off by 120% of their measured mean size, and 93% of the 1736 of a power of ten or more had the right sign. The check of ωB97M-V, whose marks were 2 powers of ten, 50% and 85%, was missed. For the 172 with a ligand that we class, like this one, as binding by two donors, the mean error was +9.8, with a standard deviation of 4.6. For the 16 with this ion, the mean error was +14.1, with a standard deviation of 9.2. For the 21 with this ligand, the mean error was +5.5, with a standard deviation of 1.2. Too few have this case's charges to give an error for those.", "log₁₀ K of binding": {"ωB97M-V": 15.9, "PBE0-D3(BJ)": 17.5, "r²SCAN-D4": 15.9, "LC-ωPBE-D3(BJ)": 18.9}, "agreement": "The 4 methods agree in sign, and span 3.0, or 19% of ωB97M-V's value. They share the structures and the model of the water, whose errors aren't in that spread.", "in_another_continuum": {"ωB97M-V in C-PCM": 19.7}, "repeats": {"ωB97M-V": 15.87, "ωB97M-V/def2-QZVPPD": 15.4, "ωB97M-V by Psi4": 15.49}}], "free_energy's_parts_kJ_per_mol": {"ωB97M-V energy in a vacuum": -172.4, "ωB97M-V SMD solvation": 81.3, "B3LYP-D4 nuclear motion, with spin and symmetry": 0.5, "total with no outer waters": -90.6, "ωB97M-V change to the model with outer waters": 28.4, "total with 12 outer waters": -62.2}, "species": [{"species": "[Cr(C₂H₈N₂)(H₂O)₄]³⁺", "spin": "quartet", "spins_tried": ["quartet"], "ωB97M-V_⟨S²⟩": 3.772, "coordination_number": 6, "shape": "octahedral", "opposite_each_other": ["H₂O and H₂O", "H₂O and amine N of C₂H₈N₂", "H₂O and amine N of C₂H₈N₂"], "bonds_to_the_centre": [{"donor": "amine N of C₂H₈N₂", "B3LYP-D4_lengths_Å": [2.053, 2.053], "ωB97M-V_bond_orders": [0.44, 0.44]}, {"donor": "H₂O", "B3LYP-D4_lengths_Å": [2.008, 2.011, 2.03, 2.031], "ωB97M-V_bond_orders": [0.35, 0.34, 0.31, 0.31]}], "ωB97M-V_charges_e": {"Cr": 1.55, "C₂H₈N₂": 0.62, "H₂O, on average": 0.21}, "ωB97M-V_spin_on_the_centre": 3.03, "most_positive_proton": {"on": "O", "ωB97M-V_charge_e": 0.454, "B3LYP-D4_bond_length_Å": 0.974}, "ωB97M-V_levels_eV": {"highest filled": -11.98, "lowest empty": -0.219}, "ωB97M-V_dipole_D": 6.4, "ωB97M-V_SMD_solvation_energy_kJ_per_mol": -1864.9, "B3LYP-D4_zero_point_energy_kJ_per_mol": 573.8, "symmetry_number": 2, "searched": {"relaxations by the learned potential": 352, "constitutions ranked by DFT": 19, "forms that DFT began to relax": 10}, "other_forms": [{"form": "[Cr(C₂H₉N₂)(OH)(H₂O)₄]³⁺", "spin": "quartet", "shape": "octahedral", "donors": {"amine N of C₂H₉N₂": 1, "H₂O": 4, "OH": 1}, "the_ligands'_movable_protons_are_on": {"amine N": 1}, "free_energy_above_it_with_no_outer_waters_kJ_per_mol": {"ωB97M-V": 4.8, "PBE0-D3(BJ)": 2.9, "r²SCAN-D4": -4.2, "LC-ωPBE-D3(BJ)": 9.1}}], "forms_compared_with_outer_waters": {"about": "Each is from its own search, and as DFT left it. Their free energies are by ωB97M-V and the learned potential's vibrations, and are unsure by about 10 kJ/mol. ", "forms": [{"form": "[Cr(C₂H₈N₂)(H₂O)₄]³⁺", "spin": "quartet", "shape": "octahedral", "donors": {"amine N of C₂H₈N₂": 2, "H₂O": 4}, "free_energy_kJ_per_mol": 0}, {"form": "[Cr(C₂H₉N₂)(OH)(H₂O)₄]³⁺", "spin": "quartet", "shape": "octahedral", "donors": {"amine N of C₂H₉N₂": 1, "H₂O": 4, "OH": 1}, "the_ligands'_movable_protons_are_on": {"amine N": 1}, "free_energy_kJ_per_mol": 10}]}, "its_clusters_with_outer_waters": [{"hydrogen_bonds_given_to_the_outer_waters": 10, "hydrogen_bonds_taken_from_them": 2, "ωB97M-V_charge_on_them_e": 0.75, "B3LYP-D4_bonds_to_the_centre_Å": {"amine N of C₂H₈N₂": [2.064, 2.071], "H₂O": [1.996, 1.999, 2.022, 2.041]}, "ωB97M-V_chemical_potential_less_that_with_no_outer_waters_kJ_per_mol": -65.8}]}, {"species": "C₂H₈N₂", "spin": "singlet", "most_positive_proton": {"on": "N", "ωB97M-V_charge_e": 0.289, "B3LYP-D4_bond_length_Å": 1.022}, "ωB97M-V_most_negative_donor's_charge_e": -0.72, "ωB97M-V_levels_eV": {"highest filled": -8.885, "lowest empty": 1.43}, "ωB97M-V_dipole_D": 0.48, "ωB97M-V_SMD_solvation_energy_kJ_per_mol": -39.3, "B3LYP-D4_zero_point_energy_kJ_per_mol": 288.7, "symmetry_number": 2, "searched": {"relaxations by the learned potential": 132, "constitutions ranked by DFT": 1, "forms that DFT began to relax": 5}, "its_clusters_with_outer_waters": [{"hydrogen_bonds_given_to_the_outer_waters": 0, "hydrogen_bonds_taken_from_them": 2, "ωB97M-V_charge_on_them_e": -0.24, "ωB97M-V_chemical_potential_less_that_with_no_outer_waters_kJ_per_mol": 13.5}, {"hydrogen_bonds_given_to_the_outer_waters": 1, "hydrogen_bonds_taken_from_them": 2, "ωB97M-V_charge_on_them_e": -0.2, "ωB97M-V_chemical_potential_less_that_with_no_outer_waters_kJ_per_mol": 15.6}, {"hydrogen_bonds_given_to_the_outer_waters": 1, "hydrogen_bonds_taken_from_them": 2, "ωB97M-V_charge_on_them_e": -0.24, "ωB97M-V_chemical_potential_less_that_with_no_outer_waters_kJ_per_mol": 13.2}]}, {"species": "[Cr(C₂H₈N₂)₂(H₂O)₂]³⁺", "spin": "quartet", "spins_tried": ["quartet"], "ωB97M-V_⟨S²⟩": 3.777, "coordination_number": 6, "shape": "octahedral", "opposite_each_other": ["H₂O and amine N of C₂H₈N₂", "H₂O and amine N of C₂H₈N₂", "amine N of C₂H₈N₂ and amine N of C₂H₈N₂"], "bonds_to_the_centre": [{"donor": "amine N of C₂H₈N₂", "B3LYP-D4_lengths_Å": [2.064, 2.064, 2.085, 2.085], "ωB97M-V_bond_orders": [0.43, 0.42, 0.38, 0.38]}, {"donor": "H₂O", "B3LYP-D4_lengths_Å": [2.042, 2.044], "ωB97M-V_bond_orders": [0.3, 0.3]}], "ωB97M-V_charges_e": {"Cr": 1.48, "C₂H₈N₂, on average": 0.57, "H₂O, on average": 0.19}, "ωB97M-V_spin_on_the_centre": 3.09, "most_positive_proton": {"on": "O", "ωB97M-V_charge_e": 0.45, "B3LYP-D4_bond_length_Å": 0.973}, "ωB97M-V_levels_eV": {"highest filled": -11.343, "lowest empty": 0.194}, "ωB97M-V_dipole_D": 4.33, "ωB97M-V_SMD_solvation_energy_kJ_per_mol": -1761.3, "B3LYP-D4_zero_point_energy_kJ_per_mol": 748.8, "symmetry_number": 1.0, "searched": {"relaxations by the learned potential": 264, "constitutions ranked by DFT": 15, "forms that DFT began to relax": 9}, "other_forms": [{"form": "[Cr(C₂H₈N₂)(C₂H₉N₂)(OH)(H₂O)₂]³⁺", "spin": "quartet", "shape": "octahedral", "donors": {"amine N of C₂H₉N₂": 1, "amine N of C₂H₈N₂": 2, "H₂O": 2, "OH": 1}, "the_ligands'_movable_protons_are_on": {"amine N": 1}, "free_energy_above_it_with_no_outer_waters_kJ_per_mol": {"ωB97M-V": 15.7, "PBE0-D3(BJ)": 13.4, "r²SCAN-D4": 6.7, "LC-ωPBE-D3(BJ)": 20.4}}, {"form": "[Cr(C₂H₉N₂)₂(OH)₂(H₂O)₂]³⁺", "spin": "quartet", "shape": "octahedral", "donors": {"amine N of C₂H₉N₂": 2, "H₂O": 2, "OH": 2}, "the_ligands'_movable_protons_are_on": {"amine N": 2}, "free_energy_above_it_with_no_outer_waters_kJ_per_mol": {"ωB97M-V": 31.0, "PBE0-D3(BJ)": 27.6, "r²SCAN-D4": 12.9, "LC-ωPBE-D3(BJ)": 40.4}}], "B3LYP-D4_harmonic_wavenumbers_cm⁻¹": "70 90 122 126 141 163 172 182 224 231 234 275 302 306 337 382 390 421 432 450 488 492 530 540 553 658 670 704 720 742 877 881 890 893 894 991 993 1011 1014 1071 1073 1096 1100 1111 1117 1180 1186 1272 1274 1310 1312 1330 1331 1380 1382 1422 1424 1457 1457 1470 1473 1576 1577 1580 1584 1608 1658 3077 3078 3080 3081 3135 3136 3145 3146 3447 3448 3457 3458 3512 3513 3522 3523 3720 3723 3794 3795", "B3LYP-D4_atoms_Å": "Cr 0.000 0.000 0.000; N -0.402 -1.949 -0.549; C 0.703 -2.843 -0.102; C 1.160 -2.377 1.268; N 1.449 -0.920 1.184; H -0.562 -2.057 -1.556; H -1.281 -2.233 -0.100; H 1.520 -2.756 -0.833; H 0.370 -3.891 -0.079; H 0.360 -2.519 2.008; H 2.046 -2.937 1.602; H 2.383 -0.769 0.789; H 1.473 -0.505 2.121; N -1.394 0.821 -1.316; C -0.678 1.433 -2.468; C 0.468 0.514 -2.848; N 1.261 0.231 -1.618; H -2.041 0.098 -1.649; H -1.976 1.519 -0.843; H -0.296 2.412 -2.144; H -1.359 1.590 -3.317; H 1.103 0.966 -3.624; H 0.086 -0.445 -3.227; H 1.877 -0.574 -1.771; H 1.885 1.022 -1.420; O -1.337 -0.166 1.537; O 0.490 1.883 0.619; H -1.409 0.569 2.170; H -0.047 2.304 1.312; H 1.418 2.093 0.824; H -2.246 -0.458 1.350", "forms_compared_with_outer_waters": {"about": "Each is from its own search, and as DFT left it. Their free energies are by ωB97M-V and the learned potential's vibrations, and are unsure by about 10 kJ/mol. ", "forms": [{"form": "[Cr(C₂H₈N₂)₂(H₂O)₂]³⁺", "spin": "quartet", "shape": "octahedral", "donors": {"amine N of C₂H₈N₂": 4, "H₂O": 2}, "free_energy_kJ_per_mol": 0}, {"form": "[Cr(C₂H₉N₂)₂(OH)₂(H₂O)₂]³⁺", "spin": "quartet", "shape": "octahedral", "donors": {"amine N of C₂H₉N₂": 2, "H₂O": 2, "OH": 2}, "the_ligands'_movable_protons_are_on": {"amine N": 2}, "free_energy_kJ_per_mol": 9}]}, "its_clusters_with_outer_waters": [{"hydrogen_bonds_given_to_the_outer_waters": 9, "hydrogen_bonds_taken_from_them": 1, "ωB97M-V_charge_on_them_e": 0.51, "B3LYP-D4_bonds_to_the_centre_Å": {"amine N of C₂H₈N₂": [2.081, 2.082, 2.085, 2.09], "H₂O": [1.992, 2.021]}, "ωB97M-V_chemical_potential_less_that_with_no_outer_waters_kJ_per_mol": -41.5}], "the_first_cluster's_B3LYP-D4_atoms_Å": "Cr 0.000 0.000 0.000; N -0.286 -1.946 -0.691; C 0.867 -2.793 -0.284; C 1.258 -2.405 1.131; N 1.446 -0.933 1.170; H -0.434 -2.019 -1.701; H -1.144 -2.316 -0.261; H 1.697 -2.599 -0.979; H 0.611 -3.861 -0.346; H 0.453 -2.667 1.833; H 2.172 -2.931 1.444; H 2.384 -0.678 0.816; H 1.407 -0.593 2.135; N -1.416 0.806 -1.309; C -0.777 1.297 -2.559; C 0.451 0.456 -2.863; N 1.259 0.353 -1.620; H -2.144 0.110 -1.509; H -1.897 1.584 -0.845; H -0.482 2.340 -2.395; H -1.486 1.270 -3.399; H 1.042 0.909 -3.674; H 0.170 -0.558 -3.180; H 1.996 -0.349 -1.728; H 1.741 1.247 -1.469; O -1.375 -0.296 1.451; O 0.463 1.794 0.733; H -1.158 -0.055 2.391; H -0.056 2.217 1.479; H 1.410 2.092 0.783; H -2.279 0.119 1.294; O -0.511 4.534 -1.090; H -1.190 4.019 -0.599; H -0.427 5.364 -0.598; O -4.047 0.367 3.787; H -4.464 -0.488 3.974; H -4.071 0.458 2.807; O -3.760 0.757 1.047; H -3.992 0.233 0.243; H -3.511 1.659 0.742; O 0.118 5.085 3.809; H -0.330 5.386 4.616; H 1.039 4.945 4.080; O -2.767 -2.739 0.810; H -2.416 -2.094 1.451; H -3.175 -3.446 1.331; O 1.954 3.488 -1.765; H 2.374 4.141 -2.344; H 1.073 3.869 -1.526; O 2.993 2.587 0.518; H 3.377 3.257 1.103; H 2.760 3.049 -0.332; O -2.551 3.196 0.393; H -2.074 3.170 1.260; H -3.202 3.910 0.473; O -1.355 0.554 3.981; H -0.939 0.201 4.782; H -2.334 0.422 4.077; O -0.997 2.896 2.608; H -1.127 2.166 3.257; H -0.598 3.660 3.091; O -3.887 -1.012 -1.039; H -3.598 -1.748 -0.452; H -4.695 -1.323 -1.474; O 4.009 0.051 0.095; H 3.765 0.990 0.262; H 4.811 -0.099 0.616"}], "notes_on_the_results": {"doubts": ["C₂H₈N₂: In a cluster with outer waters: It has an imaginary wavenumber of 102i cm⁻¹, which was counted as real, so it may not be a minimum."]}, "run_times": ["a search by a learned potential (OrbMol-v2, with a cheap continuum), with single points and forces by B3LYP-D4 in C-PCM water in PySCF, 2 runs (28 to 31 atoms): 594 to 1,145 s each on 8 vCPUs (AMD EPYC).", "relaxation of the likeliest forms by B3LYP-D4 in C-PCM water, in PySCF, 3 runs (28 to 37 atoms): 232 to 2,079 s each on 16 vCPUs (AMD EPYC, Intel Xeon).", "a search by a learned potential (OrbMol-v2, with a cheap continuum), with single points by B3LYP-D4 in C-PCM water in PySCF, 2 runs (3 to 12 atoms): 18 to 60 s each on 8 vCPUs (AMD EPYC).", "relaxation of the likeliest forms by B3LYP-D4 in C-PCM water, in PySCF, 2 runs (3 to 12 atoms): 17 to 76 s each on 4 vCPUs (AMD EPYC).", "vibrations by B3LYP-D4 in C-PCM water, in PySCF, 2 runs (3 to 12 atoms): 5 to 132 s each on 4 vCPUs (AMD EPYC).", "def2-TZVPD single points in PySCF, in four functionals in SMD water, and in ωB97M-V also in C-PCM and a vacuum, 11 runs (3 to 31 atoms): 11 to 2,385 s each on 4 vCPUs (AMD EPYC).", "vibrations by B3LYP-D4 in C-PCM water, in PySCF, 3 runs (25 to 31 atoms): 739 to 1,419 s each on 16 vCPUs (AMD EPYC, Intel Xeon).", "a search of outer waters by a learned potential (OrbMol-v2, with a cheap continuum), 7 runs (48 to 73 atoms): 456 to 1,425 s each on 32 vCPUs (AMD EPYC, Intel Xeon).", "relaxation with outer waters by B3LYP-D4 in C-PCM water, in PySCF, 4 runs (61 to 73 atoms): 977 to 3,050 s each on 32 vCPUs (AMD EPYC, Intel Xeon).", "def2-TZVPD single points in PySCF, in three functionals in SMD water, 4 runs (61 to 73 atoms): 1,405 to 2,147 s each on 32 vCPUs (AMD EPYC, Intel Xeon).", "vibrations with outer waters by B3LYP-D4 in C-PCM water, in PySCF, 12 runs (48 to 67 atoms): 1,394 to 8,952 s each on 32 vCPUs (AMD EPYC, Intel Xeon).", "relaxation with outer waters by B3LYP-D4 in C-PCM water, in PySCF, 3 runs (48 atoms): 734 to 1,024 s each on 16 vCPUs (AMD EPYC).", "def2-TZVPD single points in PySCF, in three functionals in SMD water, 3 runs (48 atoms): 549 to 678 s each on 16 vCPUs (AMD EPYC).", "a search by a learned potential (OrbMol-v2, with a cheap continuum), with single points and forces by B3LYP-D4 in C-PCM water in PySCF (37 atoms): 1,096 s on 16 vCPUs (Intel Xeon).", "def2-TZVPD single points in PySCF, in four functionals in SMD water, and in ωB97M-V also in C-PCM and a vacuum, 2 runs (34 to 37 atoms): 1,456 to 1,685 s each on 8 vCPUs (AMD EPYC, Intel Xeon).", "vibrations by B3LYP-D4 in C-PCM water, in PySCF, 2 runs (34 to 37 atoms): 1,125 to 1,909 s each on 32 vCPUs (AMD EPYC).", "ωB97M-V/def2-QZVPPD single point in SMD water, in PySCF, 2 runs (25 to 31 atoms): 271 to 710 s each on 16 vCPUs (AMD EPYC, Intel Xeon).", "ωB97M-V/def2-QZVPPD single point in SMD water, in PySCF, 2 runs (3 to 12 atoms): 8 to 38 s each on 4 vCPUs (AMD EPYC, Intel Xeon)."]}